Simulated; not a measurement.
{"formula": "Rb3UNp2S6", "space_group": "C2/m", "property": "refractive index and optical absorption", "method": {"name": "r²SCAN+rVV10 by independent particles, moved to HSE06's gap, without excitons, local fields, phonons or spin–orbit coupling", "program": "dft"}, "notes": ["Coordinates of k are in the reciprocal axes of the conventional cell.", "The remaining notes are on the crystal's structure and ground state.", "A partly filled 5f shell has several states in r²SCAN, and a calculation can end in one that is up to 0.1 eV per atom above the lowest, with another gap and another ranking of the magnetic orders.", "The ground state's moments on uranium and neptunium are the spins alone, without the orbital moments that spin–orbit coupling brings. The real moments on uranium and neptunium, and their order, may be quite different, or they may vanish.", "r²SCAN puts the filled 5f levels of uranium and neptunium too high and the empty ones too low, so the real gap may be much wider than r²SCAN's.", "With spin–orbit coupling a gap in r²SCAN+rVV10 is usually too narrow, so it needn't be nearer the real one than the gap without.", "r²SCAN+rVV10 can choose the wrong magnetic order, or give one to a crystal that really has none."], "caution": "Some of these results are doubtful; see the notes after them.", "structure": {"cell": {"a": 7.199, "b": 12.478, "c": 8, "beta": 107.46}, "sites": [["Rb", "2a", 0, 0, 0], ["Rb", "4g", 0, 0.3326, 0], ["U", "2d", 0, 0.5, 0.5], ["Np", "4h", 0, 0.1665, 0.5], ["S", "4i", 0.2339, 0, 0.6981], ["S", "8j", 0.232, 0.3338, 0.698]], "relaxed_in": "r²SCAN+rVV10", "starting_structure": "a calculated one from the Alexandria database"}, "values": {"refractive_index_at_589_nm": null, "onset_of_direct_absorption_at_1_per_μm_eV": null}, "ground_state": {"method": "r²SCAN+rVV10", "program": "dft", "energy_above_hull_meV_per_atom": 0, "magnetic_order": "ferromagnetic", "kind_of_order_is_decided_in_this_method": false}, "notes_on_the_results": {"notes": ["The unshifted direct gap is under 0.15 eV. The dipoles grow as one over that gap, and a shift doesn't shrink them, so the absorption near the edge can be far too high. So none of the figures in these notes is given as a value.", "Optical spectrum by independent particles, in the DFT code with r²SCAN+rVV10, without excitons, local fields, phonons or spin–orbit coupling. Every transition is moved up by 0.63 eV, which makes the least direct gap 0.78 eV, as in HSE06. The band gap in HSE06 is 0.75 eV, and without phonons nothing is absorbed between the two.", "The transition across r²SCAN+rVV10's least direct gap, at the zone-boundary point k = (0.5, 0.5, −0.5), is weak: its Kane energy 2|p|²/m is 0.31 eV, as a mean over polarisations. The first one at that point whose mean Kane energy is 1 eV or more lies 3.05 eV higher.", "Averaged over polarisations, absorption reaches 1 per μm (10⁴ cm⁻¹) at 0.78 eV, which is 0.03 eV above the band gap of 0.75 eV, and 10 per μm at 1.13 eV. At 589 nm (2.10 eV) it is 14 per μm.", "Some polarisation reaches 1 per μm at 0.78 eV, and at 0.98 eV all of them do, a spread of 0.21 eV. The first polarisation lies at 8° from a and the last perpendicular to the ab plane, 90° apart.", "Up to 8 eV, the mean ε₂, smoothed by 0.1 eV, has peaks of 5.5 at 1.0 eV and 4.8 at 5.5 eV.", "With the ions held, the mean permittivity is 8.17 in the static limit, for a long-wave index of 2.86 and a birefringence of 0.940. At 589 nm the mean refractive index is 2.09 (2.04 at 30° from b, 2.14 at 31° from a and 2.16 nearly perpendicular to the ab plane), with a birefringence of 0.121. That photon's energy lies above the direct gap, so the index there is the real part of a complex one, and can change fast with the wavelength. The mean index doesn't rise from 656 nm to 486, where it is 2.23 and 1.89, so it has no Abbe number.", "Sunlight (AM1.5G) offers 57.8 mA/cm² above the band gap of 0.75 eV, of which a film 500 nm thick on a mirror, with no reflection at its front, absorbs 55.9. With only the radiative loss of a perfect absorber with that gap, the film's efficiency would be 24.1%.", "The shift exceeds the gap that it corrects, so the strength of the absorption near the edge is uncertain. In a magnet one shift for all transitions is crude, and those within an ion's own shell, which colour many such crystals, are missing. Its magnetic order, with its orbitals, has less symmetry than the given structure, and so adds to any difference between polarisations. Domains, or warmth, would average that part out. With uranium and Np, spin–orbit coupling could lower the edge by anything from almost nothing to about 1.2 eV, and no value from this spectrum is corrected for that. If p, d or f levels of uranium and Np form a band edge, spin–orbit coupling mixes them, which can brighten a weak or forbidden transition, though not one that parity forbids, and can shrink the spread between polarisations. r²SCAN+rVV10 misplaces the f levels of uranium and Np, so the transitions from or to them are unreliable.", "The remaining notes are on the crystal's structure and ground state.", "A distortion to a lower symmetry shifts atoms by up to 0.01 Å, which is averaged out in the structure that is given."], "on_the_method": {"known_error": "Our tests don't cover a spectrum that fails its checks."}}, "run_times": {"this_property": ["HSE06 single point with band energies, with its SCF unconverged, 2 runs (12 atoms, 3×3×3 k-mesh, bands at 7 k-points, spin-polarised): 99 s to 2.0 min each on 16 vCPUs (Intel Xeon).", "PBEsol+U single point, with its SCF unconverged, 2 runs (12 atoms, 8 k-points, spin-polarised): 8.0 to 8.7 min each on 4 vCPUs (Intel Xeon).", "PBEsol+U single point, 2 runs (12 atoms, 8 k-points, spin-polarised): 34 s to 7.1 min each on 4 vCPUs (Intel Xeon).", "PBEsol+U search for the lowest filling of the orbitals (12 atoms, 8 k-points, spin-polarised, light settings): 4.7 min on 4 vCPUs (Intel Xeon).", "HSE06 single point with band energies, 2 runs (12 atoms, 3×3×3 k-mesh, spin-polarised): 43 min (bands at 8 k-points) and 46 min (bands at 7 k-points) on 16 vCPUs (Intel Xeon).", "r²SCAN+rVV10 single point with independent-particle optics (12 atoms, 120 k-points, 97 empty bands, k·p interpolation between the k-points, spin-polarised): 32 min on 32 vCPUs (Intel Xeon).", "r²SCAN+rVV10 single point with independent-particle optics (12 atoms, 120 k-points, 1 k-point for the optics, 52 empty bands, spin-polarised): 17 min on 16 vCPUs (Intel Xeon).", "Together these used 48 vCPU-hours."]}}